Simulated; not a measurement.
{"formula": "C15H11NO2S6", "space_group": "P-1", "property": "orbital make-up of the electronic states", "method": {"name": "r²SCAN+rVV10, with Löwdin's projections of the states", "program": "our DFT code", "known_error": "In our tests on 61 crystals, our DFT code and VASP agreed within 0.05 eV on a centre and 1 point on a share nine times in ten, but another choice of orbitals often changes a share by 10 to 60% of itself, and typically moves a centre by 0.1 eV, or by 0.3 for an early metal's d and 0.7 for a metal's p."}, "notes": ["Our DFT code projects the states on free atoms' orbitals, made orthogonal by Löwdin's method, and our own script averages over energy, so counts and shares are approximate.", "A shell's centre is the mean energy of the middle 80% of its filled states, over all its element's atoms, and its marks are the means around their 10% and 90% points. Its count includes its share of the bonds, so a formally empty shell has one too.", "Energies are from the valence-band top, and states are counted down to −12 eV. A shell may have gaps between its marks, so its centre is a mean and needn't be a level. Weight in a distant band can pull a mark far out, and the centre too.", "The shares of the highest filled and the lowest empty state are means over any states that are degenerate with them. Those within 0.3 eV can differ, since a flatter band nearby can outweigh that state.", "The rest of the states lies in shells that aren't named, such as most elements' outer s, or in no orbital, as between the atoms."], "caution": "Some of these results are doubtful; see the notes after them.", "structure": {"cell": {"a": 8.15, "b": 10.377, "c": 11.445, "alpha": 63.5, "beta": 87.96, "gamma": 72.67}, "sites": [["C", "2i", 0.0093, 0.1732, 0.0608], ["C", "2i", 0.1097, 0.3172, 0.1902], ["C", "2i", 0.1203, 0.2051, 0.7897], ["C", "2i", 0.1475, 0.1506, 0.6973], ["C", "2i", 0.19, 0.1658, 0.0194], ["C", "2i", 0.2161, 0.1162, 0.9132], ["C", "2i", 0.2118, 0.3707, 0.0968], ["C", "2i", 0.2323, 0.8871, 0.4929], ["C", "2i", 0.2702, 0.4433, 0.2744], ["C", "2i", 0.2729, 0.6801, 0.4556], ["C", "2i", 0.3025, 0.5256, 0.3302], ["C", "2i", 0.3346, 0.9768, 0.9367], ["C", "2i", 0.3514, 0.9322, 0.8381], ["C", "2i", 0.3599, 0.7404, 0.3537], ["C", "2i", 0.4014, 0.8951, 0.4362], ["H", "2i", -0.0027, 0.0591, 0.1036], ["H", "2i", 0.0265, 0.3153, 0.7646], ["H", "2i", 0.0885, 0.7522, 0.0239], ["H", "2i", 0.0743, 0.2182, 0.6006], ["H", "2i", 0.1234, 0.9658, 0.4169], ["H", "2i", 0.2242, 0.9129, 0.5758], ["H", "2i", 0.2875, 0.0874, 0.1038], ["H", "2i", 0.4116, 0.9024, 0.0311], ["H", "2i", 0.4103, 1.0092, 0.3987], ["H", "2i", 0.4415, 0.8228, 0.8554], ["H", "2i", 0.5114, 0.8137, 0.5101], ["O", "2i", 0.2204, 0.7355, 0.5425], ["O", "2i", 0.4132, 0.8622, 0.3256], ["N", "2i", 0.2602, 0.0165, 0.7196], ["S", "2i", 0.0469, 0.7639, 0.8127], ["S", "2i", 0.1417, 0.3242, 0.3384], ["S", "2i", 0.2284, 0.5151, 0.4788], ["S", "2i", 0.224, 0.3522, 0.953], ["S", "2i", 0.3633, 0.4409, 0.135], ["S", "2i", 0.4289, 0.645, 0.2589]], "relaxed_in": "r²SCAN+rVV10", "starting_structure": "a measured one from the Crystallography Open Database"}, "values": {"filled_shells": {"C 2p": {"electrons_per_atom": 2.5, "centre_eV": -6.46, "lower_mark_eV": -9.7, "upper_mark_eV": -2.7}, "H 1s": {"electrons_per_atom": 0.6, "centre_eV": -7.01, "lower_mark_eV": -10.0, "upper_mark_eV": -4.2}, "O 2p": {"electrons_per_atom": 4.0, "centre_eV": -6.12, "lower_mark_eV": -9.7, "upper_mark_eV": -2.5}, "N 2p": {"electrons_per_atom": 3.2, "centre_eV": -4.53, "lower_mark_eV": -8.5, "upper_mark_eV": -2.4}, "S 3p": {"electrons_per_atom": 3.8, "centre_eV": -4.72, "lower_mark_eV": -8.5, "upper_mark_eV": -1.6}}, "shares_within_0.3_eV_of_the_valence_band_top_percent": {"S 3p": 52, "C 2p": 36, "O 2p": 7, "the rest": 4}, "shares_within_0.3_eV_of_the_conduction_band_bottom_percent": {"C 2p": 45, "S 3p": 25, "N 2p": 11, "H 1s": 1, "O 2p": 1, "the rest": 18}, "shares_of_the_highest_filled_state_percent": {"S 3p": 54, "C 2p": 36, "O 2p": 6, "H 1s": 1, "the rest": 4}, "shares_of_the_lowest_empty_state_percent": {"C 2p": 35, "S 3p": 34, "N 2p": 5, "H 1s": 1, "O 2p": 1, "the rest": 23}}, "ground_state": {"method": "r²SCAN+rVV10", "program": "our DFT code", "energy_above_hull_meV_per_atom": 306, "magnetic_order": "none"}, "notes_on_the_results": {"notes": ["What a shell has below the lowest energy that is counted, as in the 2s bands of N, O and F, is left out, so its count can be short. That limit may run through a band here, so the marks and centres of H 1s may depend on it.", "The remaining notes are on the crystal's structure and ground state.", "Its volume ends 6% smaller than in the measured structure from which it began. The calculation leaves out thermal and zero-point expansion.", "In our tests on crystals of molecules, so narrow a gap in r²SCAN+rVV10 was typically 25 to 40% narrower than HSE06's, which may itself be too narrow."]}, "run_times": {"this_property": ["Our DFT code, r²SCAN+rVV10 single point with density of states (70 atoms, 36 k-points, 294-point k-mesh for the density of states): 6.3 min on 16 vCPUs (Intel Xeon)."]}}